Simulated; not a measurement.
{"formula": "La6PaO12", "space_group": "R-3", "property": "Bader charges", "method": {"name": "r²SCAN, with Bader's analysis of the density", "program": "our DFT code", "known_error": "In our tests on over 100 crystals, our DFT code's and VASP's mean charges of an element differed by 0.01 e in the median, and by about 0.3 e at most, in perchlorates, where our DFT code's match a calculation with all the electrons."}, "notes": ["A Bader charge is not an oxidation state: in a salt it's usually smaller, and in an alloy it also counts how the atoms share the space.", "Our own script averages the atoms' charges, and gives any maximum of the density on a bond between two like atoms of a non-metal or metalloid to those atoms.", "Electrons between the atoms, as in an electride, count as an atom's unless the density has a maximum there.", "The values leave out spin–orbit coupling.", "The remaining notes are on the crystal's structure and ground state.", "Few compounds of Pa have been made, so a missing competing phase is likelier than usual.", "Without a U, r²SCAN can turn an insulating oxide or halide with moments into a metal.", "r²SCAN can give a metal moments that are too large, or that the real one lacks, and can choose the wrong order."], "values": {"mean_charges_e": {"La": 2.14, "Pa": 2.91, "O": -1.31}, "mean_basin_volumes_Å3": {"La": 19.0, "Pa": 16.5, "O": 15.8}}, "structure": {"cell": {"a": 10.545, "c": 9.957}, "sites": [["La", "18f", 0.0482, 0.2572, 0.6513], ["Pa", "3a", 0, 0, 0], ["O", "18f", 0.0368, 0.2245, 0.4009], ["O", "18f", 0.0398, 0.1984, 0.8938]], "relaxed_in": "r²SCAN", "starting_structure": "a calculated one from the Alexandria database"}, "ground_state": {"method": "r²SCAN", "program": "our DFT code", "energy_above_hull_meV_per_atom": 27, "magnetic_order": "ferromagnetic"}, "notes_on_the_results": {"notes": ["The remaining notes are on the crystal's structure and ground state.", "The ground state's Fermi level lies less than 0.1 eV below a gap of about 3.7 eV, with 1 hole between them for every 19 atoms.", "Spin–orbit coupling takes the ground state's largest spin moment from 0.15 to 0.08 μB."]}, "run_times": {"this_property": ["Our DFT code, r²SCAN single point with Bader charges (19 atoms, 7×7×7 k-mesh, spin-polarised): 30 s on 16 vCPUs (AMD EPYC)."]}}